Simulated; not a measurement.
{"material": "amorphous SiO₂/largely crystalline HfO₂ with an oxide layer of 50% Be and 50% Nb, at 10.9×10¹⁴ cations/cm²", "family": "thinner and thicker dipole layers between amorphous silica and largely crystalline hafnia", "design": {"dopant": "Nb", "codopant": "Be", "share": 50, "cations": 12}, "added_cations_1e14_per_cm2": {"Be": 5.44, "Nb": 5.44}, "method": "Learned potentials made this structure. NEP89 quenched the two films, and PET-MAD relaxed them, and then, with every mass set to 25 u, melted the middle of the stack at 5000 K, held it at 3200 K for 4.5 ps, cooled it to 1400 K in 9 ps and then to 100 K, and relaxed it. r²SCAN at 500 eV (PAW, Γ point, dipole correction) then relaxed it for up to 12 steps, towards 0.12 eV/Å. Atoms tagged 0 stayed where the potentials put them, and those tagged 2 moved as one body. The undoped stacks' and crystalline oxides' values were calculated beforehand in the DFT code, with the same PAW files. A threshold shift is the vacuum step of a blank, which is the same stack with a layer of HfO₂, less this stack's. The blank's layer has as many cations as this one. What HSE06 adds to the blank is taken from a blank with eight. No cell was tested for whether bonds still join the silica to the hafnia.", "check_against_measurements": "At this dose the method failed its check. With La, Al and Y, mean shifts from the blank were 0.37 V off, where predicting no shift gives 0.29, though the three came out in the measured order. From the stack with no layer, which wasn't the check's zero, they were 0.20 V off. The measured values were interpolated or scaled from other doses, and the other elements and quantities are unchecked at this one. No measured shift was compared for Be. No measured shift was compared for Nb.", "limits": "There is no silicon channel, gate metal or fixed charge, and the layer was put at the interface by hand. The potentials have no explicit long-range electrostatics. PET-MAD's energies favour large dipoles more than r²SCAN's do, so it probably exaggerates differences between layers. The slab's free faces can set its gap. The melt's height is fixed by an assumed volume for each oxide, which the added thickness mostly repeats.", "note": "This is one small glass. Its step scatters from glass to glass by 0.6 to 1.2 V, depending on the layer, so only the mean of many is a prediction. A state's shares are as the DFT code divides it among the atoms, and another division would give other shares.", "zero_of_the_shifts": "The blank only adds HfO₂ to HfO₂, which should shift nothing, yet its vacuum step lies 0.41 ± 0.05 V from that of the stack with no layer, for an unknown cause. So the zero of these shifts is unsure by about that much, and those from the blank were mostly more negative than the measured ones. This layer's mean shift is negative from the blank and positive from the stack with no layer, so the calculation doesn't show which way it moves a threshold.", "threshold_shift_of_all_cells_V": {"mean": -0.128, "standard_error": 0.07, "cells": 126, "mean_from_the_stack_with_no_layer": 0.292}, "r2SCAN": {"vacuum_step_hafnia_less_silica_eV": -2.716, "slab_gap_eV": 2.756, "highest_filled_state_shares": {"Si": 0.04, "O": 0.94, "Hf": 0.0, "Be": 0.02, "Nb": 0.0}, "lowest_empty_state_shares": {"Si": 0.01, "O": 0.32, "Hf": 0.03, "Be": 0.0, "Nb": 0.64}, "threshold_shift_V": 0.78, "largest_force_left_eV_per_angstrom": 0.157, "dopants": {"Be": {"effective_coordination_number": 3.46, "oxygen_bond_angstrom": 1.592, "share_of_its_oxygens_on_Si": 0.62, "share_of_its_oxygens_on_Hf": 0.06}, "Nb": {"effective_coordination_number": 4.66, "oxygen_bond_angstrom": 1.913, "share_of_its_oxygens_on_Si": 0.19, "share_of_its_oxygens_on_Hf": 0.5}}, "Si_O_Si_bridges": 40, "oxygens_on_one_Si": 16, "O_O_bonds": 0}, "structure_from_the_learned_potentials": {"cell_angstrom": [10.5, 10.5, 30.0], "elements": "Si O Si Si Si O O Si O O Si O O O O O Si O Si O O O O Si O Si Si O O O O Si O O O Si Si Si O O O Si Si Si Si O Si O O O O O O Si O O Si O O O O O O O O O Si O O Si O O Hf Hf O O O O Hf O Hf O O O O O O O Hf O O O O Hf Hf O O O Hf Hf O O Hf Hf O O O Hf O O O O O O O Hf Hf O Hf O O O O O O O O Hf O Hf O Hf Hf O O Hf O Hf O Hf O Hf Hf O O O O Be Be O Nb O O O O Be Be Nb Nb O Nb O O O O Be Nb Be O O O O O O Nb O O", "tags": "000101000001100001110101011000110100001110110110101011000011010011101011212221211122111211212222122122212211221122212211112211121211211221221111111111111111111111111111111111111", "positions_angstrom": [[4.517, 4.554, 6.373], [3.075, 4.313, 7.066], [4.161, 9.939, 6.39], [7.459, 4.127, 13.253], [8.043, 7.101, 6.456], [4.155, 0.723, 10.427], [4.951, 3.144, 5.716], [3.866, 0.668, 8.871], [1.1, 3.578, 8.733], [8.564, 9.489, 8.822], [5.426, 1.963, 6.733], [0.706, 10.193, 12.618], [0.231, 8.948, 10.258], [9.339, 2.092, 8.461], [1.422, 2.11, 6.626], [8.844, 5.83, 5.859], [1.598, 0.598, 7.206], [4.548, 5.062, 11.987], [3.694, 10.333, 11.691], [9.577, 0.735, 10.719], [9.036, 8.365, 6.518], [2.69, 9.098, 11.328], [6.899, 2.22, 7.299], [10.116, 6.781, 16.299], [2.257, 0.732, 8.685], [5.856, 5.885, 11.464], [9.274, 9.721, 10.337], [7.51, 6.721, 7.953], [4.508, 1.939, 8.087], [8.569, 0.456, 6.564], [8.633, 2.167, 15.446], [1.088, 8.94, 11.624], [5.689, 4.797, 7.48], [0.091, 8.267, 16.878], [2.621, 10.382, 6.171], [6.006, 6.187, 8.252], [9.541, 4.578, 6.575], [8.461, 1.982, 7.08], [5.873, 7.253, 12.342], [5.814, 6.105, 9.865], [0.714, 7.563, 12.362], [9.264, 9.726, 7.354], [0.888, 6.348, 13.374], [3.254, 8.657, 15.444], [1.624, 3.633, 7.18], [4.49, 8.562, 14.37], [8.562, 9.569, 13.328], [5.227, 0.574, 5.918], [7.071, 4.866, 11.861], [0.638, 4.596, 6.315], [0.408, 4.993, 12.639], [5.017, 7.252, 7.531], [7.688, 10.494, 16.778], [5.634, 8.627, 13.175], [9.304, 4.631, 8.208], [4.519, 5.859, 5.382], [5.155, 7.275, 5.905], [0.322, 10.137, 7.399], [3.869, 9.378, 16.805], [5.112, 9.75, 12.168], [6.736, 7.377, 5.521], [8.801, 0.699, 13.206], [4.384, 8.617, 5.484], [4.37, 9.854, 8.03], [8.924, 3.381, 13.066], [9.766, 3.742, 10.634], [10.265, 3.623, 12.15], [8.979, 3.137, 6.058], [1.924, 9.345, 14.856], [10.008, 3.449, 9.093], [2.503, 6.262, 13.577], [0.591, 2.254, 12.361], [3.669, 2.806, 23.098], [1.99, 6.317, 20.49], [8.912, 1.395, 22.613], [3.671, 1.433, 24.572], [1.922, 3.924, 22.796], [5.667, 10.121, 18.443], [0.17, 2.809, 23.093], [7.178, 2.484, 20.981], [5.509, 1.212, 20.506], [10.419, 2.786, 17.673], [5.417, 1.395, 22.612], [3.667, 6.693, 24.543], [8.978, 10.066, 18.956], [0.37, 7.797, 20.729], [7.107, 10.377, 20.676], [1.924, 9.18, 22.784], [5.332, 6.418, 20.563], [3.767, 2.375, 20.987], [7.169, 4.254, 24.616], [10.198, 2.664, 20.832], [3.666, 4.251, 24.618], [0.172, 8.063, 23.064], [5.417, 5.402, 24.182], [8.918, 3.92, 22.801], [9.004, 4.619, 19.109], [3.675, 9.489, 24.602], [8.922, 0.139, 24.19], [0.11, 8.909, 19.006], [5.417, 3.921, 22.806], [0.171, 4.254, 24.611], [7.172, 8.06, 23.068], [3.513, 3.42, 19.133], [0.168, 6.693, 24.536], [5.415, 6.648, 22.59], [0.166, 0.036, 20.685], [8.889, 6.204, 20.476], [5.426, 9.178, 22.787], [1.922, 6.653, 22.586], [2.387, 7.278, 18.693], [6.663, 4.644, 17.417], [7.166, 1.435, 24.574], [0.174, 9.491, 24.602], [0.171, 1.434, 24.563], [8.852, 1.039, 20.493], [3.673, 8.061, 23.066], [7.166, 6.694, 24.545], [7.156, 3.687, 19.021], [3.622, 7.752, 20.916], [1.785, 2.313, 19.483], [6.309, 8.053, 16.397], [8.913, 6.65, 22.587], [7.176, 9.49, 24.607], [6.962, 5.223, 20.397], [3.795, 5.125, 20.501], [8.253, 1.986, 18.714], [1.921, 5.402, 24.175], [5.396, 2.596, 19.021], [7.167, 2.807, 23.099], [8.854, 7.563, 19.041], [7.244, 8.88, 19.294], [8.919, 5.401, 24.177], [3.942, 10.359, 20.399], [7.172, 7.722, 20.978], [5.424, 0.139, 24.191], [1.925, 1.397, 22.611], [6.715, 6.017, 16.024], [8.922, 9.178, 22.785], [1.925, 0.139, 24.188], [1.93, 9.845, 18.98], [2.05, 0.729, 20.572], [3.793, 8.942, 18.912], [5.478, 7.652, 19.007], [4.545, 3.074, 14.938], [8.581, 9.056, 11.728], [1.713, 1.483, 14.673], [8.322, 1.984, 13.896], [10.167, 0.882, 12.139], [2.881, 7.187, 16.031], [2.422, 5.829, 17.193], [2.7, 3.431, 13.322], [3.174, 2.294, 17.36], [0.169, 6.525, 14.79], [9.544, 9.056, 14.482], [2.022, 2.076, 13.068], [5.67, 2.096, 14.576], [2.834, 2.672, 15.617], [5.992, 9.885, 16.445], [3.954, 4.994, 17.799], [0.198, 3.687, 19.286], [2.251, 4.448, 15.743], [5.532, 0.706, 15.216], [0.216, 5.276, 20.756], [4.965, 5.691, 14.897], [0.072, 9.346, 15.624], [9.187, 1.357, 16.94], [1.796, 0.045, 13.829], [1.83, 4.726, 18.996], [10.494, 0.205, 16.495], [0.461, 5.764, 17.266], [8.565, 6.57, 16.427], [7.516, 5.17, 14.426], [2.972, 0.743, 12.814], [3.779, 4.912, 13.703], [6.769, 2.674, 13.648], [7.028, 9.136, 13.838]]}, "structure_after_r2SCAN": {"cell_angstrom": [10.5, 10.5, 30.0], "elements": "Si O Si Si Si O O Si O O Si O O O O O Si O Si O O O O Si O Si Si O O O O Si O O O Si Si Si O O O Si Si Si Si O Si O O O O O O Si O O Si O O O O O O O O O Si O O Si O O Hf Hf O O O O Hf O Hf O O O O O O O Hf O O O O Hf Hf O O O Hf Hf O O Hf Hf O O O Hf O O O O O O O Hf Hf O Hf O O O O O O O O Hf O Hf O Hf Hf O O Hf O Hf O Hf O Hf Hf O O O O Be Be O Nb O O O O Be Be Nb Nb O Nb O O O O Be Nb Be O O O O O O Nb O O", "tags": "000101000001100001110101011000110100001110110110101011000011010011101011212221211122111211212222122122212211221122212211112211121211211221221111111111111111111111111111111111111", "positions_angstrom": [[4.517, 4.554, 6.373], [3.075, 4.313, 7.066], [4.161, 9.939, 6.39], [7.475, 3.86, 13.089], [8.043, 7.101, 6.456], [4.26, 0.605, 10.407], [4.951, 3.144, 5.716], [3.866, 0.668, 8.871], [1.1, 3.578, 8.733], [8.564, 9.489, 8.822], [5.426, 1.963, 6.733], [0.759, 9.959, 12.535], [0.203, 8.782, 10.181], [9.339, 2.092, 8.461], [1.422, 2.11, 6.626], [8.844, 5.83, 5.859], [1.598, 0.598, 7.206], [4.754, 4.858, 12.028], [3.733, 10.139, 11.581], [9.637, 0.609, 10.711], [9.036, 8.365, 6.518], [2.713, 8.965, 11.105], [6.899, 2.22, 7.299], [10.182, 6.412, 16.108], [2.257, 0.732, 8.685], [6.004, 5.715, 11.427], [9.29, 9.622, 10.295], [7.51, 6.721, 7.953], [4.508, 1.939, 8.087], [8.569, 0.456, 6.564], [8.572, 2.084, 15.332], [1.14, 8.75, 11.488], [5.689, 4.797, 7.48], [-0.009, 7.925, 16.733], [2.621, 10.382, 6.171], [6.006, 6.187, 8.252], [9.541, 4.578, 6.575], [8.461, 1.982, 7.08], [6.077, 7.04, 12.375], [5.832, 6.065, 9.868], [0.868, 7.334, 12.192], [9.264, 9.726, 7.354], [1.055, 6.143, 13.226], [3.379, 8.328, 15.351], [1.624, 3.633, 7.18], [4.822, 8.251, 14.525], [8.6, 9.392, 13.229], [5.227, 0.574, 5.918], [7.234, 4.672, 11.698], [0.638, 4.596, 6.315], [0.577, 4.768, 12.55], [5.017, 7.252, 7.531], [7.586, 10.457, 16.616], [5.744, 8.413, 13.151], [9.304, 4.631, 8.208], [4.519, 5.859, 5.382], [5.155, 7.275, 5.905], [0.322, 10.137, 7.399], [3.927, 9.051, 16.729], [5.057, 9.437, 12.154], [6.736, 7.377, 5.521], [8.952, 0.498, 13.211], [4.384, 8.617, 5.484], [4.37, 9.854, 8.03], [9.006, 3.226, 13.046], [9.756, 3.643, 10.638], [10.336, 3.444, 12.106], [8.979, 3.137, 6.058], [2.235, 9.041, 14.55], [10.008, 3.449, 9.093], [2.657, 6.034, 13.469], [0.659, 2.071, 12.294], [3.625, 2.178, 22.899], [1.968, 5.756, 20.312], [8.869, 0.767, 22.414], [3.628, 0.806, 24.373], [1.878, 3.296, 22.597], [5.648, 9.769, 18.347], [0.127, 2.181, 22.894], [7.154, 1.887, 20.776], [5.485, 0.617, 20.252], [10.489, 2.503, 17.413], [5.374, 0.767, 22.413], [3.623, 6.066, 24.344], [8.896, 9.512, 18.724], [0.254, 7.199, 20.587], [7.072, 9.796, 20.468], [1.88, 8.552, 22.585], [5.286, 5.875, 20.358], [3.716, 1.8, 20.774], [7.126, 3.626, 24.418], [10.24, 2.049, 20.684], [3.622, 3.624, 24.419], [0.129, 7.436, 22.865], [5.374, 4.774, 23.983], [8.874, 3.293, 22.602], [8.998, 4.119, 18.958], [3.632, 8.862, 24.403], [8.879, -0.489, 23.991], [0.046, 8.392, 18.893], [5.374, 3.294, 22.607], [0.128, 3.626, 24.412], [7.129, 7.432, 22.869], [3.503, 2.93, 18.977], [0.125, 6.066, 24.337], [5.371, 6.021, 22.391], [0.108, -0.565, 20.472], [8.863, 5.688, 20.283], [5.383, 8.55, 22.588], [1.878, 6.026, 22.387], [2.312, 6.827, 18.591], [6.698, 4.298, 17.333], [7.123, 0.808, 24.374], [0.13, 8.863, 24.403], [0.128, 0.807, 24.364], [8.791, 0.444, 20.29], [3.63, 7.433, 22.867], [7.123, 6.066, 24.346], [7.147, 3.191, 18.868], [3.585, 7.183, 20.759], [1.764, 1.798, 19.234], [6.65, 7.834, 16.698], [8.87, 6.022, 22.388], [7.132, 8.863, 24.408], [6.915, 4.658, 20.246], [3.741, 4.573, 20.392], [8.409, 1.567, 18.58], [1.877, 4.774, 23.976], [5.397, 2.123, 18.855], [7.123, 2.18, 22.9], [8.829, 7.006, 18.818], [7.182, 8.305, 18.977], [8.876, 4.774, 23.978], [3.857, 9.816, 20.262], [7.13, 7.14, 20.736], [5.381, -0.488, 23.992], [1.882, 0.769, 22.412], [6.733, 5.715, 16.0], [8.878, 8.551, 22.586], [1.881, -0.488, 23.989], [1.863, 9.36, 18.777], [1.986, 0.224, 20.352], [3.727, 8.464, 18.754], [5.358, 7.158, 18.832], [4.718, 2.899, 14.812], [8.547, 8.931, 11.643], [1.771, 1.202, 14.57], [8.383, 1.796, 13.788], [10.264, 0.693, 12.104], [2.887, 6.909, 15.978], [2.476, 5.44, 17.043], [2.839, 3.167, 13.259], [3.274, 1.902, 17.169], [0.314, 6.3, 14.627], [9.519, 8.679, 14.318], [2.092, 1.86, 12.947], [5.75, 1.835, 14.41], [2.994, 2.323, 15.429], [6.006, 9.64, 16.3], [3.978, 4.63, 17.767], [0.185, 3.166, 19.172], [2.346, 4.084, 15.611], [5.417, 0.494, 15.121], [0.202, 4.687, 20.59], [4.893, 5.509, 15.029], [-0.25, 9.004, 15.589], [9.23, 1.177, 16.725], [1.889, -0.217, 13.707], [1.804, 4.224, 18.798], [10.393, -0.102, 16.235], [0.527, 5.432, 17.089], [8.651, 6.061, 16.132], [7.249, 4.833, 14.297], [3.016, 0.548, 12.692], [3.914, 4.665, 13.692], [6.832, 2.354, 13.397], [7.065, 9.083, 13.806]]}, "run_times": ["melt and quench of 2 cells with the learned potential PET-MAD, 64 runs (177 atoms): 2,100 to 5,420 s each on 4 vCPUs (AMD EPYC, Intel Xeon).", "r²SCAN relaxation, 127 runs (177 atoms): 115 to 738 s each on 16 vCPUs (AMD EPYC, Intel Xeon).", "HSE06 single point, 4 runs (177 atoms): 435 to 541 s each on 16 vCPUs (AMD EPYC)."]}